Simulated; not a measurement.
{"formula": "BaCaAg2P2", "space_group": "P-3m1", "property": "band gap under pressure", "method": {"name": "r²SCAN, from cells of slightly less and more volume with the shape and atoms relaxed, at 0 K", "program": "dft", "known_error": "In our tests of r²SCAN on nine mostly stiff crystals without moments, the gap's dE/d ln V was on average 1.0 eV from the measured one and its dE/dP 7 meV per GPa, though a soft crystal's error per GPa can be many times that."}, "caution": "Some of these results are doubtful; see the notes after them.", "structure": {"cell": {"a": 4.416, "c": 8.282}, "sites": [["Ba", "1a", 0, 0, 0], ["Ca", "1b", 0, 0, 0.5], ["Ag", "2d", "1/3", "2/3", 0.2839], ["P", "2d", "1/3", "2/3", 0.7288]], "relaxed_in": "r²SCAN", "starting_structure": "a calculated one from the Alexandria database"}, "values": {"gap_slope_with_pressure_meV_per_GPa": -10.8, "gap_slope_with_log_volume_eV": 0.64, "least_direct_gap_slope_with_log_volume_eV": -3.4, "hydrostatic_bulk_modulus_GPa": 59.0}, "ground_state": {"method": "r²SCAN", "program": "dft", "energy_above_hull_meV_per_atom": 11, "band_gap_eV": 0.26, "magnetic_order": "none"}, "notes_on_the_results": {"notes": ["With 1% less and more volume (steps of 0.01 in ln V), and the shape and atoms relaxed, the pressure changes by +0.60 and −0.58 GPa, which is a bulk modulus of 59.0 GPa. Each 1% of volume changes a by 0.23% and c by 0.55%.", "The r²SCAN gap changes by −7 meV when squeezed and by +6 meV when stretched, so dE/d ln V is 0.64 eV and dE/dP is −10.8 meV per GPa.", "The least direct gap changes by +33 meV when squeezed and by −35 meV when stretched, so its dE/d ln V is −3.40 eV and its dE/dP is 57.5 meV per GPa.", "A slope of under 1 eV in the volume is within the method's error, so even its sign is unsure.", "The remaining notes are on the crystal's structure and ground state.", "In r²SCAN, a gap as narrow as this crystal's is often half the real one, or less."]}, "run_times": {"this_property": ["r²SCAN relaxation in a fixed cell, 5 runs (6 atoms, 375 k-points): from 12 s (1 step) to 22 s (4 steps) on 4 vCPUs (AMD EPYC), summing to 82 s.", "r²SCAN single point with band energies, 3 runs (6 atoms, 196 k-points, bands at 118 k-points): 9 to 12 s each on 4 vCPUs (AMD EPYC), summing to 31 s.", "Together these used 7.5 vCPU-minutes."]}}